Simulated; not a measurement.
{"formula": "BaY2ZnO5", "space_group": "Pnma", "property": "the electronic and static permittivities, Born charges and optical vibrations at Γ", "method": {"name": "the dielectric response, starting from the crystal as relaxed in PBE0", "program": "our DFT code", "run_in": "PBE0", "by_quantity": ["birefringence: PBE0, of the electrons alone, at long wavelengths; in size", "refractive index: PBE0, of the electrons alone, at long wavelengths"], "in_general": "Perturbation theory gives the electronic permittivity and, except in most magnets, the Born charges. Where it can't take the ground state's functional, another stands in. Harmonic vibrations give the ions' part. Against measurements, r²SCAN's electronic permittivity was typically 5% off (HSE06's 2%), at worst 31% high or 66% low, and the top frequency 3%. Across 120 crystals, r²SCAN's static permittivity was typically 4% off below 20, and 21% above. Our DFT code gives the electrons' response and force constants. A repeat uses VASP. Our own scripts take slopes where runs give only forces or Berry phases, impose symmetry and sum rules, find the modes, and apply Gonze and Lee's formulas.", "caveats": ["Our DFT code calculated the response to a field and the vibrations at Γ by perturbation theory in PBE0, for the relaxed crystal. The force constants come from a coarser k-mesh than usual, and are corrected by the change that r²SCAN shows between the two. The field's k-mesh was a little too coarse. So the response is corrected by two thirds of the change that r²SCAN shows from that mesh to a converged one, since HSE06's electronic permittivity changed by about that share in our tests.", "Those differ slightly, which adds to the error of any difference between the runs, and can by itself fail a check."]}, "values": {"electronic_permittivity": 3.96, "static_permittivity": 19.9, "refractive_index": 1.989, "birefringence": 0.017, "lowest_optical_vibration_at_Γ_in_cm⁻¹": 57, "highest_vibration_at_Γ_without_the_longitudinal_shift_in_cm⁻¹": 611, "highest_vibration_at_Γ_with_the_longitudinal_shift_in_cm⁻¹": 611}, "structure": {"cell": {"a": 12.306, "b": 5.696, "c": 7.076}, "sites": [["Ba", "4c", 0.1006, 0.25, 0.0774], ["Y", "4c", 0.2081, 0.25, 0.6195], ["Y", "4c", 0.4257, 0.25, 0.8991], ["Zn", "4c", 0.3499, 0.25, 0.3088], ["O", "4c", 0.3997, 0.25, 0.5741], ["O", "8d", 0.0662, 0.5026, 0.6644], ["O", "8d", 0.2249, 0.4986, 0.3577]], "relaxed_in": "PBE0", "starting_structure": "a measured one from the Crystallography Open Database"}, "notes_on_the_results": {"notes": ["Our DFT code calculated the response to a field and the vibrations at Γ by perturbation theory in PBE0, for the relaxed crystal. The force constants come from a coarser k-mesh than usual, and are corrected by the change that r²SCAN shows between the two. The field's k-mesh was a little too coarse. So the response is corrected by two thirds of the change that r²SCAN shows from that mesh to a converged one, since HSE06's electronic permittivity changed by about that share in our tests. Uncorrected, its mean is 3.92.", "Electronic permittivity ε∞, with the ions held: 3.99 along a, 3.96 along b and 3.92 along c, with a mean of 3.96. Well below the gap and above the vibrations, the mean gives a refractive index of 1.989, and the birefringence is 0.017.", "Born charges in e, as means over directions, with their range over an element's sites: Ba +2.76, Y +3.65 to +3.75, Zn +2.10, O −2.48 to −2.42.", "Static permittivity, with the ions free and the cell held: 18.8 along a, 21.7 along b and 19.4 along c, with a mean of 19.9. Of the 16.0 that the ions add to the mean, 1.89 comes from the vibration at 305 cm⁻¹ (kinetic energy 49% O and 48% Y), 1.71 from that at 93 cm⁻¹ (47% O and 41% Ba) and 1.58 from that at 215 cm⁻¹ (91% O). The lowest vibration that adds 0.1 or more is at 72 cm⁻¹ (85% Ba and 13% Y), and adds 0.19. The polar vibrations' mean frequency, weighted by what each adds and taken over inverse squares, is 147 cm⁻¹.", "Optical vibrations at Γ, without the longitudinal shift, run from 57 to 611 cm⁻¹, and number 105. The lowest one's kinetic energy is 34% Y, 28% O, 27% Ba and 11% Zn, and the highest one's 99% O. With the field that a long polar wave brings, the highest frequency in any direction is 611 cm⁻¹, and that vibration's kinetic energy is 90% O."]}, "run_times": {"this_calculation": ["Our DFT code, PBE0 DFPT Γ-point phonons with their ground state (36 atoms, 8 k-points): 47 min on 16 vCPUs (AMD EPYC).", "Our DFT code, r²SCAN DFPT Γ-point phonons with their ground state, 2 runs (36 atoms): 70 s (8 k-points) and 95 s (24 k-points) on 16 vCPUs.", "Our DFT code, PBE0 single point (36 atoms, 6 k-points): 20 s on 16 vCPUs (Intel Xeon).", "Our DFT code, PBE0 DFPT permittivity and Born charges with their ground state (36 atoms, 6 k-points): 11 min on 16 vCPUs (AMD EPYC).", "Our DFT code, r²SCAN DFPT permittivity and Born charges with their ground state (36 atoms, 6 k-points): 83 s on 16 vCPUs (AMD EPYC).", "Our DFT code, r²SCAN DFPT permittivity and Born charges with their ground state (36 atoms, 24 k-points, further k-points of its own for the field's response): 34 s on 16 vCPUs (Intel Xeon).", "Together these used 17 vCPU-hours."]}}